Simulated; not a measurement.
{"formula": "Hf4Co4Si7", "space_group": "I4/mmm", "property": "plasma frequency and Fermi velocity", "method": {"name": "r²SCAN", "program": "The DFT code and BoltzTraP2 26.3.1", "known_error": "In our tests on 28 metals, its plasma frequencies missed the measured ones by 13% in the median and were mostly too high, most of all in the magnets Fe and FeSn, at 1.7 and 2.6 times the measured."}, "notes": ["BoltzTraP2 interpolated the bands from 938 irreducible k-points. The sums over the Fermi surface are at 300 K, without spin–orbit coupling. The plasma frequency is Drude's, unscreened. All electrons are taken to have one mean free path λ, which isn't calculated. Correlations that make electrons heavier are left out."], "values": {"plasma_frequency_eV": 2.1, "rms_fermi_velocity_1e5_m_per_s": 2.48, "resistivity_times_mean_free_path_1e-16_ohm_m2": 31.5, "lowest_plasma_frequency_eV": 1.7, "highest_plasma_frequency_eV": 2.75, "resistivity_times_mean_free_path_along_best_axis_1e-16_ohm_m2": 19.9, "resistivity_times_mean_free_path_along_worst_axis_1e-16_ohm_m2": 44.5}, "structure": {"cell": {"a": 12.778, "c": 5.001}, "sites": [["Hf", "8h", 0.3624, 0.3624, 0], ["Hf", "8i", 0.1968, 0, 0], ["Co", "16k", 0.1479, 0.6479, 0.25], ["Si", "4e", 0, 0, 0.2489], ["Si", "8h", 0.2107, 0.2107, 0], ["Si", "8i", 0.4079, 0, 0], ["Si", "8j", 0.1971, 0.5, 0]], "relaxed_in": "r²SCAN", "starting_structure": "a calculated one from the Materials Project"}, "ground_state": {"method": "r²SCAN", "program": "dft", "energy_above_hull_meV_per_atom": 0, "magnetic_order": "none"}, "notes_on_the_results": {"notes": ["The plasma frequency is 1.70 eV in the ab plane and 2.75 along c, with a root mean square of 2.10. On their own k-mesh, these sums have 0.38 states per eV and atom at the Fermi level.", "The resistivity times λ is 44.5 × 10⁻¹⁶ Ω m² in the ab plane and 19.9 along c, with a harmonic mean of 31.5."]}, "run_times": {"this_property": ["r²SCAN single point with band energies, 10 runs (30 atoms, 135 k-points): from 27 s (bands at 29 k-points) to 2.8 min (bands at 357 k-points) on 16 vCPUs (AMD EPYC), summing to 18 min.", "BoltzTraP2, band interpolation and Boltzmann transport, 5 runs (30 atoms): from 3 s (9 bands, 29 irreducible k-points) to 11 s (10 bands, 938 irreducible k-points) on 4 vCPUs (AMD EPYC), summing to 25 s.", "Together these used 4.8 vCPU-hours."]}}